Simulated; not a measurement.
{"formula": "CsCaF3", "space_group": "Pm-3m", "property": "electronic permittivity and Born charges", "method": {"name": "HSE06 perturbation theory, with the ions held, on the structure from r²SCAN", "program": "dft", "known_error": "In our tests of HSE06 on 19 crystals without moments, the electronic permittivity was typically 2% from the measured one, and at worst 35% too low."}, "notes": ["The indices and the reflectance, at normal incidence, hold well below the gap and above the vibrations, and the polarisability is by Clausius and Mossotti's relation.", "Tensors have x along a and y in the plane of a and b, and a Born tensor is that of the atom at its site's listed position, with a row for each direction of the field.", "The structure's stability wasn't tested in HSE06.", "The remaining notes are on the crystal's structure and ground state.", "The gap of a halide in r²SCAN is typically 25 to 35% too narrow, by our tests."], "structure": {"cell": {"a": 4.517}, "sites": [["Cs", "1a", 0, 0, 0], ["Ca", "1b", 0.5, 0.5, 0.5], ["F", "3c", 0, 0.5, 0.5]], "relaxed_in": "r²SCAN", "starting_structure": "a calculated one from the Materials Project"}, "values": {"electronic_permittivity": 2.21, "refractive_index": 1.49, "principal_refractive_indices": [1.486, 1.486, 1.486], "birefringence": 0.0, "reflectance_below_the_gap": 0.038, "electronic_polarisability_Å3_per_formula_unit": 6.32, "electronic_permittivity_tensor": [[2.21, 0, 0], [0, 2.21, 0], [0, 0, 2.21]], "born_charges_e": [{"site": "Cs", "mean": 1.32}, {"site": "Ca", "mean": 2.39}, {"site": "F", "mean": -1.24, "tensor": [[-1.53, 0, 0], [0, -1.09, 0], [0, 0, -1.09]]}]}, "ground_state": {"method": "r²SCAN", "program": "dft", "energy_above_hull_meV_per_atom": 0, "magnetic_order": "none"}, "run_times": {"this_property": ["HSE06 single point (5 atoms, 32 k-points): 5 s on 16 vCPUs (AMD EPYC).", "HSE06 DFPT permittivity and Born charges with their ground state (5 atoms, 32 k-points, further k-points of its own for the field's response): 15 s on 16 vCPUs (AMD EPYC).", "Together these used 5.3 vCPU-minutes."]}}